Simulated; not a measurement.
{"material": "amorphous SiO₂/largely crystalline HfO₂ with an oxide layer of 50% Gd and 50% La, at 10.9×10¹⁴ cations/cm²", "family": "thinner and thicker dipole layers between amorphous silica and largely crystalline hafnia", "design": {"dopant": "Gd", "codopant": "La", "share": 50, "cations": 12}, "added_cations_1e14_per_cm2": {"Gd": 5.44, "La": 5.44}, "method": "Learned potentials made this structure. NEP89 quenched the two films, and PET-MAD relaxed them, and then, with every mass set to 25 u, melted the middle of the stack at 5000 K, held it at 3200 K for 4.5 ps, cooled it to 1400 K in 9 ps and then to 100 K, and relaxed it. r²SCAN in VASP at 420 eV (PAW, Γ point, dipole correction) then relaxed it for up to 12 steps, towards 0.12 eV/Å. Atoms tagged 0 stayed where the potentials put them, and those tagged 2 moved as one body. A threshold shift is the vacuum step of a blank, which is the same stack with a layer of HfO₂, less this stack's. The learned potential is poor for open 4f shells, so it melted Y in place of Gd, and only the DFT relaxation tells the two apart. There Gd is trivalent, with its 4f electrons held in the core, so their levels are left out of the gap. Our DFT code has no PAW file of Eu, Gd or Yb with 4f in the core, so VASP calculated these cells. The undoped ones are our DFT code's. The blank's layer has as many cations as this one. What HSE06 adds to the blank is taken from a blank with eight. No cell was tested for whether bonds still join the silica to the hafnia.", "check_against_measurements": "At this dose the method failed its check. With La, Al and Y, mean shifts from the blank were 0.37 V off, where predicting no shift gives 0.29, though the three came out in the measured order. From the stack with no layer, which wasn't the check's zero, they were 0.20 V off. The measured values were interpolated or scaled from other doses, and the other elements and quantities are unchecked at this one. Measured with Gd alone, in other stacks: about −0.35 V from a cap of unknown dose, though +0.11 V without the gate's silicon overlayer (Caraveo-Frescas et al., Applied Physics Letters, 2012). Measured with La alone, in other stacks: −55 mV for each 10¹⁴/cm² (Suarez-Segovia et al., IEEE Electron Device Letters), and −0.35 V from a cap of unknown dose (Sato et al., VLSI Symposium 2008).", "limits": "There is no silicon channel, gate metal or fixed charge, and the layer was put at the interface by hand. The potentials have no explicit long-range electrostatics. PET-MAD's energies favour large dipoles more than r²SCAN's do, so it probably exaggerates differences between layers. The slab's free faces can set its gap. The melt's height is fixed by an assumed volume for each oxide, which the added thickness mostly repeats.", "note": "This is one small glass. Its step scatters from glass to glass by 0.6 to 1.2 V, depending on the layer, so only the mean of many is a prediction. A state's shares are of its weight inside VASP's PAW spheres, and another division would give other shares.", "zero_of_the_shifts": "The blank only adds HfO₂ to HfO₂, which should shift nothing, yet its vacuum step lies 0.41 ± 0.05 V from that of the stack with no layer, for an unknown cause. So the zero of these shifts is unsure by about that much, and those from the blank were mostly more negative than the measured ones.", "threshold_shift_of_all_cells_V": {"mean": -0.717, "standard_error": 0.077, "cells": 127, "mean_from_the_stack_with_no_layer": -0.307}, "r2SCAN": {"vacuum_step_hafnia_less_silica_eV": -0.423, "slab_gap_eV": 4.154, "highest_filled_state_shares": {"O": 0.94, "Si": 0.0, "Hf": 0.05, "Gd": 0.01, "La": 0.0}, "lowest_empty_state_shares": {"O": 0.41, "Si": 0.3, "Hf": 0.0, "Gd": 0.01, "La": 0.28}, "threshold_shift_V": -1.381, "largest_force_left_eV_per_angstrom": 0.235, "dopants": {"Gd": {"effective_coordination_number": 6.01, "oxygen_bond_angstrom": 2.307, "share_of_its_oxygens_on_Si": 0.52, "share_of_its_oxygens_on_Hf": 0.48}, "La": {"effective_coordination_number": 5.13, "oxygen_bond_angstrom": 2.404, "share_of_its_oxygens_on_Si": 0.58, "share_of_its_oxygens_on_Hf": 0.35}}, "Si_O_Si_bridges": 37, "oxygens_on_one_Si": 22, "O_O_bonds": 0}, "structure_from_the_learned_potentials": {"cell_angstrom": [10.5, 10.5, 31.0], "elements": "O O Si O O O O O O Si Si O Si Si Si O O O Si O O O Si O O O Si Si O O Si O O O Si O Si O O Si O O O O O Si O Si O Si Si O O Si Si Si O O O O O Si O O O O Si Si O O O O Hf Hf O Hf O O Hf O Hf O O Hf Hf O Hf O Hf O O O O O O Hf O O O O O Hf O Hf O O Hf Hf O O Hf O O O O O O O O O Hf O O O O Hf O O Hf Hf Hf O O Hf O Hf Hf O O O O O Hf O Gd O O Gd O O O O O Gd La O La O La O Gd O O O La O O O La O La Gd Gd O", "tags": "100001000111110101000100000111101001000111011101100111001001000100101010111212121111222121222211111122111121212122212122121122121111222222221122111111111111111111111111111111", "positions_angstrom": [[5.46, 5.166, 10.122], [2.27, 1.735, 8.462], [4.449, 5.534, 6.265], [8.019, 7.15, 5.272], [8.524, 3.012, 6.497], [0.283, 5.712, 13.548], [5.318, 6.712, 5.524], [0.569, 9.319, 8.712], [6.514, 10.289, 7.762], [3.469, 10.299, 10.485], [2.912, 2.671, 15.814], [5.842, 8.002, 9.596], [1.503, 5.184, 12.589], [9.187, 5.84, 13.772], [6.81, 8.898, 8.58], [1.14, 5.711, 11.063], [5.598, 1.404, 5.899], [8.305, 9.16, 9.235], [6.651, 0.181, 6.164], [6.735, 7.722, 7.47], [9.37, 0.597, 7.916], [2.649, 10.185, 14.683], [8.494, 4.187, 7.609], [1.124, 5.967, 8.388], [9.398, 8.479, 6.963], [2.342, 7.92, 7.241], [1.857, 1.486, 6.874], [2.187, 2.425, 9.903], [3.295, 1.472, 10.688], [2.555, 4.011, 9.7], [1.164, 9.647, 15.152], [7.057, 4.287, 8.31], [7.153, 0.782, 15.63], [2.818, 5.676, 6.171], [5.484, 4.293, 8.654], [2.862, 5.922, 13.069], [4.62, 2.615, 6.397], [8.17, 0.663, 5.728], [8.886, 5.684, 7.193], [7.582, 4.279, 12.932], [8.821, 7.005, 14.82], [5.013, 7.507, 11.822], [1.88, 10.378, 6.643], [5.034, 10.039, 10.932], [0.806, 2.073, 10.674], [2.052, 5.589, 9.735], [4.791, 5.529, 7.86], [4.948, 6.77, 10.299], [7.262, 9.226, 12.406], [1.972, 9.331, 7.876], [1.638, 6.504, 6.921], [0.005, 10.435, 14.302], [1.7, 3.613, 12.703], [7.725, 1.586, 16.97], [9.27, 1.555, 6.593], [6.573, 7.714, 5.85], [8.085, 3.081, 11.974], [0.367, 1.914, 6.316], [4.869, 4.063, 5.665], [1.399, 2.223, 15.397], [4.868, 2.918, 7.999], [9.285, 6.987, 6.311], [3.149, 9.836, 8.868], [8.527, 4.417, 14.36], [9.59, 3.572, 8.637], [6.321, 9.27, 5.378], [5.699, 9.088, 12.14], [9.541, 9.507, 8.219], [2.54, 9.668, 11.648], [3.066, 2.214, 6.077], [3.34, 6.623, 9.908], [0.346, 6.641, 5.919], [4.618, 4.034, 21.564], [8.232, 4.303, 21.538], [10.002, 0.436, 22.03], [3.01, 0.663, 24.191], [5.143, 0.031, 19.835], [8.26, 9.755, 23.712], [4.885, 9.619, 21.57], [6.509, 7.35, 25.725], [8.347, 9.573, 21.567], [9.2, 0.99, 17.551], [3.535, 1.668, 16.946], [10.039, 9.325, 18.123], [10.01, 5.911, 24.202], [3.006, 4.537, 25.676], [8.263, 3.246, 25.298], [9.957, 8.354, 21.877], [4.761, 8.498, 25.296], [4.412, 7.89, 20.676], [1.261, 7.027, 23.91], [4.758, 1.781, 23.905], [4.76, 7.029, 23.907], [3.008, 9.787, 25.659], [6.33, 7.269, 18.438], [6.299, 6.742, 20.416], [0.676, 10.342, 19.685], [1.607, 7.923, 20.692], [6.491, 0.44, 22.063], [0.952, 2.555, 18.77], [10.008, 7.349, 25.725], [3.01, 5.91, 24.202], [5.841, 5.707, 16.107], [1.212, 4.285, 21.649], [2.991, 10.492, 21.842], [4.808, 2.746, 19.94], [6.509, 5.913, 24.199], [4.818, 7.216, 16.947], [10.014, 2.096, 25.718], [8.755, 8.51, 19.698], [8.26, 8.501, 25.297], [4.761, 5.4, 20.081], [8.265, 4.505, 23.719], [1.264, 1.781, 23.9], [1.255, 9.752, 23.712], [6.518, 5.627, 22.091], [6.512, 9.793, 25.668], [6.682, 8.417, 21.484], [4.765, 9.754, 23.713], [10.015, 4.539, 25.676], [1.102, 9.63, 21.575], [3.01, 2.093, 25.725], [3.0, 5.595, 22.037], [5.271, 9.168, 16.762], [4.755, 4.503, 23.719], [4.759, 3.246, 25.3], [10.002, 5.686, 22.059], [6.51, 4.54, 25.67], [6.515, 1.75, 20.272], [2.968, 6.567, 20.115], [10.088, 6.955, 20.352], [8.241, 5.846, 20.108], [8.258, 7.03, 23.908], [10.012, 0.662, 24.192], [6.51, 2.099, 25.721], [1.26, 8.496, 25.296], [6.51, 0.664, 24.193], [3.012, 7.347, 25.728], [10.009, 9.791, 25.667], [8.261, 1.78, 23.905], [3.696, 7.064, 15.292], [2.765, 3.047, 21.412], [1.263, 3.245, 25.298], [1.26, 4.501, 23.717], [3.073, 8.156, 13.401], [8.448, 8.968, 16.943], [8.072, 3.044, 19.894], [6.816, 9.498, 18.387], [3.221, 6.83, 18.104], [0.139, 7.43, 18.339], [6.582, 1.3, 18.08], [10.04, 3.194, 21.606], [1.18, 8.1, 14.645], [4.799, 0.37, 15.431], [2.992, 1.536, 19.304], [10.263, 4.979, 16.757], [9.111, 2.199, 10.279], [4.962, 9.442, 13.569], [1.42, 6.465, 16.461], [3.872, 2.368, 14.499], [9.852, 1.71, 20.019], [6.474, 3.132, 21.846], [2.924, 4.272, 16.079], [8.06, 0.332, 20.018], [8.047, 5.514, 16.83], [0.967, 9.639, 16.749], [8.28, 5.73, 12.404], [1.18, 5.455, 20.007], [1.826, 1.432, 13.071], [8.133, 3.137, 16.765], [8.362, 9.369, 14.555], [4.417, 4.941, 14.491], [10.435, 2.848, 16.869], [6.043, 4.325, 13.275]]}, "structure_after_r2SCAN": {"cell_angstrom": [10.5, 10.5, 31.0], "elements": "O O Si O O O O O O Si Si O Si Si Si O O O Si O O O Si O O O Si Si O O Si O O O Si O Si O O Si O O O O O Si O Si O Si Si O O Si Si Si O O O O O Si O O O O Si Si O O O O Hf Hf O Hf O O Hf O Hf O O Hf Hf O Hf O Hf O O O O O O Hf O O O O O Hf O Hf O O Hf Hf O O Hf O O O O O O O O O Hf O O O O Hf O O Hf Hf Hf O O Hf O Hf Hf O O O O O Hf O Gd O O Gd O O O O O Gd La O La O La O Gd O O O La O O O La O La Gd Gd O", "tags": "100001000111110101000100000111101001000111011101100111001001000100101010111212121111222121222211111122111121212122212122121122121111222222221122111111111111111111111111111111", "positions_angstrom": [[5.431, 5.154, 10.109], [2.27, 1.735, 8.462], [4.449, 5.534, 6.265], [8.019, 7.15, 5.272], [8.524, 3.012, 6.497], [0.053, 5.602, 13.445], [5.318, 6.712, 5.524], [0.569, 9.319, 8.712], [6.514, 10.289, 7.762], [3.439, 10.341, 10.449], [2.635, 2.642, 15.712], [5.807, 7.998, 9.569], [1.295, 5.146, 12.478], [8.944, 5.742, 13.629], [6.81, 8.898, 8.58], [0.952, 5.665, 10.953], [5.598, 1.404, 5.899], [8.303, 9.155, 9.228], [6.651, 0.181, 6.164], [6.735, 7.722, 7.47], [9.37, 0.597, 7.916], [2.44, 10.111, 14.579], [8.494, 4.187, 7.609], [1.124, 5.967, 8.388], [9.398, 8.479, 6.963], [2.342, 7.92, 7.241], [1.857, 1.486, 6.874], [2.165, 2.432, 9.897], [3.302, 1.511, 10.664], [2.532, 4.011, 9.7], [0.918, 9.586, 14.898], [7.057, 4.287, 8.31], [6.933, 0.72, 15.33], [2.818, 5.676, 6.171], [5.484, 4.293, 8.654], [2.66, 5.908, 12.868], [4.62, 2.615, 6.397], [8.17, 0.663, 5.728], [8.886, 5.684, 7.193], [7.332, 4.224, 12.733], [8.58, 6.918, 14.66], [4.929, 7.489, 11.777], [1.88, 10.378, 6.643], [4.991, 10.045, 10.884], [0.774, 2.02, 10.615], [2.002, 5.574, 9.733], [4.791, 5.529, 7.86], [4.908, 6.757, 10.267], [7.164, 9.145, 12.29], [1.972, 9.331, 7.876], [1.638, 6.504, 6.921], [-0.157, 10.461, 14.024], [1.558, 3.589, 12.617], [7.382, 1.482, 16.731], [9.27, 1.555, 6.593], [6.573, 7.714, 5.85], [7.846, 2.994, 11.819], [0.367, 1.914, 6.316], [4.869, 4.063, 5.665], [1.155, 2.155, 15.226], [4.868, 2.918, 7.999], [9.285, 6.987, 6.311], [3.149, 9.836, 8.868], [8.247, 4.321, 14.173], [9.59, 3.572, 8.637], [6.321, 9.27, 5.378], [5.593, 9.062, 12.091], [9.541, 9.507, 8.219], [2.444, 9.725, 11.554], [3.066, 2.214, 6.077], [3.29, 6.6, 9.903], [0.346, 6.641, 5.919], [4.128, 3.851, 21.258], [7.765, 4.144, 21.222], [9.533, 0.252, 21.716], [2.523, 0.462, 23.86], [4.668, -0.107, 19.552], [7.773, 9.554, 23.381], [4.419, 9.45, 21.255], [6.022, 7.149, 25.395], [7.907, 9.415, 21.277], [8.835, 0.887, 17.344], [3.214, 1.621, 16.84], [9.679, 9.169, 17.864], [9.522, 5.71, 23.871], [2.519, 4.336, 25.345], [7.776, 3.045, 24.968], [9.492, 8.178, 21.594], [4.274, 8.297, 24.965], [3.938, 7.692, 20.437], [0.774, 6.826, 23.579], [4.271, 1.58, 23.574], [4.273, 6.828, 23.577], [2.521, 9.586, 25.328], [5.955, 7.057, 18.187], [5.788, 6.555, 20.127], [0.289, 10.18, 19.4], [1.147, 7.747, 20.418], [6.0, 0.267, 21.766], [0.557, 2.449, 18.539], [9.521, 7.148, 25.394], [2.523, 5.709, 23.871], [5.532, 5.641, 15.847], [0.736, 4.117, 21.331], [2.522, 10.318, 21.534], [4.342, 2.586, 19.658], [6.022, 5.712, 23.868], [4.435, 7.081, 16.733], [9.527, 1.895, 25.388], [8.411, 8.417, 19.408], [7.773, 8.3, 24.966], [4.272, 5.221, 19.786], [7.778, 4.304, 23.388], [0.777, 1.58, 23.569], [0.768, 9.551, 23.381], [6.061, 5.466, 21.783], [6.025, 9.592, 25.337], [6.236, 8.312, 20.996], [4.278, 9.552, 23.382], [9.528, 4.338, 25.346], [0.642, 9.44, 21.282], [2.523, 1.892, 25.395], [2.514, 5.403, 21.727], [4.874, 9.017, 16.607], [4.268, 4.302, 23.389], [4.272, 3.045, 24.97], [9.538, 5.517, 21.747], [6.023, 4.338, 25.339], [6.034, 1.604, 19.99], [2.493, 6.397, 19.821], [9.642, 6.794, 20.064], [7.792, 5.703, 19.803], [7.771, 6.829, 23.577], [9.525, 0.46, 23.862], [6.023, 1.898, 25.391], [0.773, 8.295, 24.966], [6.023, 0.463, 23.863], [2.525, 7.146, 25.397], [9.522, 9.59, 25.336], [7.774, 1.58, 23.575], [3.343, 6.967, 15.106], [2.285, 2.873, 21.123], [0.776, 3.044, 24.967], [0.773, 4.3, 23.386], [2.903, 8.126, 13.239], [8.074, 8.863, 16.708], [7.58, 2.897, 19.604], [6.448, 9.304, 18.216], [2.808, 6.738, 17.858], [-0.273, 7.277, 18.058], [6.144, 1.124, 17.726], [9.555, 3.05, 21.309], [0.9, 8.07, 14.316], [4.6, 0.336, 15.405], [2.523, 1.323, 19.105], [9.887, 4.916, 16.494], [9.056, 2.173, 10.242], [4.84, 9.426, 13.493], [1.05, 6.391, 16.163], [3.649, 2.364, 14.422], [9.402, 1.545, 19.717], [5.997, 2.975, 21.544], [2.604, 4.24, 15.964], [7.567, 0.194, 19.757], [7.682, 5.47, 16.706], [0.57, 9.484, 16.465], [8.088, 5.654, 12.222], [0.716, 5.302, 19.708], [1.723, 1.384, 12.979], [7.741, 3.052, 16.587], [8.218, 9.321, 14.374], [4.135, 4.819, 14.269], [10.086, 2.794, 16.617], [5.781, 4.295, 12.99]]}, "run_times": ["melt and quench of 2 cells with the learned potential PET-MAD, 64 runs (174 atoms): 2,532 to 4,941 s each on 4 vCPUs (AMD EPYC, Intel Xeon).", "r²SCAN relaxation in VASP, 127 runs (174 atoms): 2,236 to 8,205 s each on 16 vCPUs (AMD EPYC, Intel Xeon).", "HSE06 single point in VASP, 4 runs (174 atoms): 1,864 to 2,504 s each on 16 vCPUs (AMD EPYC, Intel Xeon)."]}